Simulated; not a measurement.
{"material": "amorphous SiO₂/largely crystalline HfO₂ with an oxide layer of 75% Sm and 25% Ta", "family": "dipole layers between amorphous silica and largely crystalline hafnia", "design": {"dopant": "Sm", "codopant": "Ta", "share": 25}, "added_cations_1e14_per_cm2": {"Sm": 5.44, "Ta": 1.81}, "method": "Learned potentials made this structure. NEP89 quenched the two films, and PET-MAD relaxed them, and then, with every mass set to 25 u, melted the middle of the stack at 5000 K, held it at 3200 K for 4.5 ps, cooled it to 1400 K in 9 ps and then to 100 K, and relaxed it. r²SCAN in our DFT code at 500 eV (PAW, Γ point, dipole correction) then relaxed it for up to 12 steps, towards 0.12 eV/Å. Atoms tagged 0 stayed where the potentials put them, and those tagged 2 moved as one body. The undoped stacks' and crystalline oxides' values were calculated beforehand in our DFT code, with the same PAW files. A threshold shift is the vacuum step of a blank, which is the same stack with a layer of HfO₂, less this stack's. The learned potential is poor for open 4f shells, so it melted Y in place of Sm, and only the DFT relaxation tells the two apart. There Sm is trivalent, with its 4f electrons held in the core, so their levels are left out of the gap.", "check_against_measurements": "This method missed its check: for six elements, differences between mean shifts were 0.32 V off, where 0.25 was allowed and predicting no change gives 0.44. That supports a large change's direction, and not its size. The other quantities are unchecked. No measured shift was compared for Sm.", "limits": "There is no silicon channel, gate metal or fixed charge, and the layer was put at the interface by hand. The potentials have no explicit long-range electrostatics. PET-MAD's energies favour large dipoles more than r²SCAN's do, so it probably exaggerates differences between layers. The slab's free faces can set its gap. The melt's height is fixed by an assumed volume for each oxide, which the added thickness mostly repeats.", "note": "This is one small glass. Its step scatters from glass to glass by 0.6 to 1.2 V, depending on the layer, so only the mean of many is a prediction. A state's shares are as our DFT code divides it among the atoms, and another division would give other shares.", "caution": "Some of these results are doubtful; see the notes after them.", "zero_of_the_shifts": "The blank only adds HfO₂ to HfO₂, which should shift nothing, yet its vacuum step lies 0.26 ± 0.05 V from that of the stack with no layer, for an unknown cause. So the zero of these shifts is unsure by about that much, and those from the blank were mostly more negative than the measured ones.", "threshold_shift_of_all_cells_V": {"mean": -0.351, "standard_error": 0.07, "cells": 128, "mean_from_the_stack_with_no_layer": -0.087}, "r2SCAN": {"vacuum_step_hafnia_less_silica_eV": -0.056, "slab_gap_eV": 3.749, "highest_filled_state_shares": {"O": 0.95, "Si": 0.0, "Hf": 0.03, "Sm": 0.01, "Ta": 0.0}, "lowest_empty_state_shares": {"O": 0.58, "Si": 0.03, "Hf": 0.09, "Sm": 0.19, "Ta": 0.1}, "threshold_shift_V": -1.584, "largest_force_left_eV_per_angstrom": 0.088, "dopants": {"Sm": {"effective_coordination_number": 5.2, "oxygen_bond_angstrom": 2.289, "share_of_its_oxygens_on_Si": 0.08, "share_of_its_oxygens_on_Hf": 0.71}, "Ta": {"effective_coordination_number": 4.34, "oxygen_bond_angstrom": 1.88, "share_of_its_oxygens_on_Si": 0.22, "share_of_its_oxygens_on_Hf": 0.22}}, "Si_O_Si_bridges": 46, "oxygens_on_one_Si": 4, "O_O_bonds": 0}, "HSE06_on_that_structure": {"vacuum_step_hafnia_less_silica_eV": -0.052, "slab_gap_eV": 4.731}, "structure_from_the_learned_potentials": {"cell_angstrom": [10.5, 10.5, 29.0], "elements": "O O Si O Si O Si O O O O Si O Si O O Si O O O O O O Si O O O O Si O O O Si Si Si O O Si O O Si O Si O O Si Si O O Si O Si Si O Si Si O O O O O O O O O O O Si O O Si Si O O Hf Hf O O O Hf Hf O O O O Hf Hf O Hf O Hf Hf O O O O O O O Hf Hf O O O O O O O O O Hf Hf O O O Hf Hf O O Hf O Hf O O O O Hf O Hf Hf O Hf Hf O O O O O Hf O Hf O O O Sm Sm O O O O O O Ta O O Ta O O Sm O Sm O O Sm O Sm", "tags": "0000110011101101010100000011000010000101101100111010111101000110010010101112212211121221222121112122111121111221121212222122211122211222121212211111111111111111111111", "positions_angstrom": [[2.664, 7.051, 7.229], [5.564, 3.476, 7.7], [6.219, 0.589, 6.73], [2.446, 10.055, 8.64], [5.67, 4.078, 11.255], [7.238, 9.872, 9.845], [6.163, 3.412, 6.2], [1.375, 8.033, 5.196], [8.537, 9.225, 11.943], [6.892, 6.584, 9.79], [0.075, 7.688, 11.804], [8.824, 4.387, 7.018], [5.346, 5.624, 11.649], [5.228, 1.246, 11.565], [7.292, 1.156, 7.842], [0.93, 5.425, 10.76], [5.41, 6.345, 5.706], [4.27, 7.025, 9.624], [6.736, 7.254, 5.397], [0.026, 9.711, 10.028], [0.376, 8.959, 7.447], [8.032, 5.595, 7.698], [9.531, 3.603, 8.258], [0.558, 3.048, 8.28], [3.46, 4.846, 8.278], [6.916, 9.828, 5.996], [3.75, 0.877, 11.922], [5.745, 1.418, 10.027], [0.179, 8.973, 5.849], [4.008, 6.889, 5.012], [3.392, 2.081, 8.3], [5.607, 4.732, 5.382], [0.878, 3.841, 11.157], [7.649, 8.38, 6.188], [3.836, 6.4, 8.156], [9.908, 4.815, 5.877], [5.872, 1.86, 5.733], [10.141, 9.312, 11.587], [5.21, 6.528, 7.305], [1.451, 7.702, 9.536], [8.386, 2.869, 11.483], [7.77, 8.082, 7.798], [5.56, 6.897, 10.627], [9.472, 6.835, 9.538], [9.162, 8.438, 5.55], [3.307, 0.58, 7.678], [8.066, 6.809, 8.733], [8.038, 2.314, 12.976], [9.841, 3.525, 11.588], [0.934, 4.253, 5.772], [1.833, 3.56, 12.408], [4.21, 3.451, 8.564], [7.209, 0.947, 9.449], [6.345, 0.212, 12.222], [1.094, 9.168, 8.887], [7.026, 9.454, 11.404], [0.987, 2.714, 5.15], [4.628, 3.7, 10.101], [1.383, 4.032, 7.301], [1.86, 5.415, 5.138], [4.829, 0.07, 7.426], [1.149, 3.012, 9.777], [8.352, 1.709, 10.324], [2.594, 0.757, 6.223], [7.766, 3.491, 6.218], [7.266, 3.96, 11.012], [0.278, 0.039, 5.342], [2.464, 6.873, 5.609], [5.954, 8.227, 11.49], [0.528, 1.597, 7.532], [0.355, 6.861, 10.386], [1.073, 1.298, 6.002], [2.478, 6.917, 19.959], [10.034, 3.221, 20.241], [3.526, 5.121, 19.708], [2.436, 8.702, 23.567], [0.966, 8.705, 22.174], [0.469, 10.34, 16.339], [8.936, 8.713, 21.966], [2.438, 1.7, 23.567], [8.741, 8.734, 19.839], [10.114, 8.644, 18.24], [5.051, 6.601, 20.242], [1.29, 10.453, 23.988], [9.973, 1.542, 18.267], [2.437, 5.198, 23.565], [10.354, 3.451, 22.452], [4.389, 4.797, 17.825], [7.691, 5.203, 23.551], [3.735, 6.95, 23.937], [5.1, 6.952, 22.461], [0.833, 0.01, 18.416], [3.734, 10.451, 23.942], [7.595, 9.334, 18.066], [0.041, 3.557, 16.585], [10.14, 8.817, 14.442], [8.937, 1.702, 21.969], [2.67, 9.648, 14.607], [0.969, 5.2, 22.168], [5.098, 10.452, 22.464], [3.356, 1.62, 19.773], [7.22, 1.816, 18.699], [7.615, 7.155, 19.958], [10.271, 7.272, 20.39], [3.683, 8.706, 21.981], [1.978, 5.258, 18.082], [7.569, 10.389, 20.374], [2.395, 3.462, 19.958], [2.322, 10.348, 19.905], [6.212, 8.703, 22.168], [5.101, 3.451, 22.461], [0.659, 3.435, 18.538], [1.321, 6.031, 15.232], [6.214, 1.7, 22.175], [9.463, 4.997, 14.256], [10.356, 6.952, 22.45], [3.509, 8.703, 19.782], [8.987, 6.955, 23.919], [6.544, 10.45, 23.986], [7.689, 8.703, 23.553], [8.94, 5.204, 21.966], [6.77, 5.485, 20.051], [1.29, 3.452, 23.988], [8.986, 10.455, 23.93], [3.686, 1.699, 21.981], [9.049, 6.998, 16.004], [0.75, 6.926, 18.758], [7.867, 0.36, 15.295], [7.692, 1.701, 23.557], [10.352, 10.455, 22.454], [3.734, 3.448, 23.937], [6.186, 0.021, 18.896], [8.822, 1.56, 19.883], [6.214, 5.203, 22.167], [6.545, 3.456, 23.982], [1.293, 6.949, 23.982], [4.035, 6.956, 15.861], [8.985, 3.454, 23.922], [10.222, 6.797, 14.437], [3.686, 5.198, 21.981], [3.064, 5.371, 16.332], [0.968, 1.703, 22.172], [6.546, 6.954, 23.981], [10.156, 10.433, 20.233], [5.843, 3.18, 17.666], [8.781, 4.881, 16.674], [2.174, 8.599, 18.011], [4.677, 1.416, 18.274], [5.368, 2.819, 12.309], [5.162, 3.767, 20.238], [3.014, 3.828, 15.123], [10.049, 5.351, 18.405], [7.07, 1.827, 14.585], [1.34, 1.63, 14.345], [7.236, 4.733, 18.307], [0.978, 10.288, 14.461], [7.265, 3.202, 15.846], [4.818, 9.019, 18.275], [3.662, 8.869, 16.431], [1.963, 1.717, 18.24], [3.375, 2.22, 13.6], [5.252, 1.556, 14.742], [0.457, 10.292, 12.542], [8.95, 9.21, 16.372], [4.801, 10.434, 20.407], [0.741, 3.747, 14.571]]}, "structure_after_r2SCAN": {"cell_angstrom": [10.5, 10.5, 29.0], "elements": "O O Si O Si O Si O O O O Si O Si O O Si O O O O O O Si O O O O Si O O O Si Si Si O O Si O O Si O Si O O Si Si O O Si O Si Si O Si Si O O O O O O O O O O O Si O O Si Si O O Hf Hf O O O Hf Hf O O O O Hf Hf O Hf O Hf Hf O O O O O O O Hf Hf O O O O O O O O O Hf Hf O O O Hf Hf O O Hf O Hf O O O O Hf O Hf Hf O Hf Hf O O O O O Hf O Hf O O O Sm Sm O O O O O O Ta O O Ta O O Sm O Sm O O Sm O Sm", "tags": "0000110011101101010100000011000010000101101100111010111101000110010010101112212211121221222121112122111121111221121212222122211122211222121212211111111111111111111111", "positions_angstrom": [[2.664, 7.051, 7.229], [5.564, 3.476, 7.7], [6.219, 0.589, 6.73], [2.446, 10.055, 8.64], [5.653, 4.075, 11.247], [7.047, 9.883, 9.803], [6.163, 3.412, 6.2], [1.375, 8.033, 5.196], [8.392, 9.224, 11.821], [6.876, 6.627, 9.803], [-0.044, 7.741, 11.748], [8.824, 4.387, 7.018], [5.347, 5.617, 11.657], [5.11, 1.314, 11.49], [7.292, 1.156, 7.842], [0.914, 5.463, 10.712], [5.41, 6.345, 5.706], [4.248, 7.015, 9.624], [6.736, 7.254, 5.397], [-0.093, 9.709, 9.916], [0.376, 8.959, 7.447], [8.032, 5.595, 7.698], [9.531, 3.603, 8.258], [0.558, 3.048, 8.28], [3.46, 4.846, 8.278], [6.916, 9.828, 5.996], [3.612, 1.001, 11.738], [5.716, 1.5, 9.989], [0.179, 8.973, 5.849], [4.008, 6.889, 5.012], [3.392, 2.081, 8.3], [5.607, 4.732, 5.382], [0.849, 3.879, 11.091], [7.649, 8.38, 6.188], [3.836, 6.4, 8.156], [9.908, 4.815, 5.877], [5.872, 1.86, 5.733], [9.993, 9.354, 11.472], [5.21, 6.528, 7.305], [1.443, 7.746, 9.555], [8.353, 2.891, 11.399], [7.77, 8.082, 7.798], [5.527, 6.892, 10.637], [9.464, 6.832, 9.494], [9.162, 8.438, 5.55], [3.307, 0.58, 7.678], [8.045, 6.809, 8.733], [8.011, 2.39, 12.888], [9.798, 3.577, 11.482], [0.934, 4.253, 5.772], [1.741, 3.586, 12.359], [4.21, 3.451, 8.564], [7.159, 0.96, 9.438], [6.185, 0.245, 12.186], [1.076, 9.19, 8.879], [6.868, 9.48, 11.366], [0.987, 2.714, 5.15], [4.574, 3.701, 10.124], [1.383, 4.032, 7.301], [1.86, 5.415, 5.138], [4.829, 0.07, 7.426], [1.171, 3.018, 9.753], [8.338, 1.674, 10.293], [2.594, 0.757, 6.223], [7.766, 3.491, 6.218], [7.22, 3.949, 10.878], [0.278, 0.039, 5.342], [2.464, 6.873, 5.609], [5.836, 8.234, 11.508], [0.528, 1.597, 7.532], [0.323, 6.894, 10.363], [1.073, 1.298, 6.002], [1.808, 6.951, 19.839], [9.336, 3.24, 19.992], [2.843, 5.155, 19.535], [1.723, 8.736, 23.366], [0.252, 8.739, 21.972], [0.175, 10.299, 16.208], [8.223, 8.747, 21.765], [1.725, 1.734, 23.365], [8.065, 8.756, 19.64], [9.505, 8.698, 18.074], [4.372, 6.638, 20.054], [0.577, 10.487, 23.786], [9.309, 1.493, 18.012], [1.724, 5.232, 23.363], [9.641, 3.485, 22.25], [3.772, 4.872, 17.665], [6.978, 5.237, 23.35], [3.022, 6.984, 23.736], [4.387, 6.986, 22.26], [0.242, 0.043, 18.323], [3.021, 10.485, 23.741], [6.953, 9.386, 17.855], [-0.579, 3.675, 16.374], [9.744, 8.991, 14.201], [8.224, 1.736, 21.768], [2.391, 10.189, 14.384], [0.256, 5.234, 21.967], [4.385, 10.486, 22.262], [2.738, 1.707, 19.586], [6.552, 1.856, 18.447], [6.944, 7.158, 19.666], [9.575, 7.321, 20.201], [2.969, 8.74, 21.78], [1.344, 5.336, 17.897], [6.902, 10.427, 20.171], [1.689, 3.524, 19.764], [1.703, 10.418, 19.761], [5.499, 8.737, 21.966], [4.388, 3.485, 22.259], [0.008, 3.484, 18.335], [0.731, 6.143, 15.051], [5.501, 1.734, 21.973], [8.942, 5.25, 13.765], [9.642, 6.986, 22.248], [2.876, 8.73, 19.628], [8.274, 6.989, 23.718], [5.831, 10.484, 23.784], [6.976, 8.737, 23.351], [8.227, 5.238, 21.765], [6.079, 5.503, 19.836], [0.577, 3.486, 23.786], [8.272, 10.489, 23.728], [2.973, 1.733, 21.779], [8.452, 7.181, 15.653], [0.135, 6.994, 18.624], [7.488, 0.609, 15.054], [6.979, 1.735, 23.356], [9.639, 10.489, 22.253], [3.021, 3.482, 23.735], [5.538, 0.068, 18.709], [8.157, 1.587, 19.644], [5.501, 5.237, 21.965], [5.832, 3.49, 23.781], [0.58, 6.983, 23.781], [3.419, 7.054, 15.658], [8.272, 3.488, 23.721], [9.712, 6.968, 14.156], [2.973, 5.232, 21.779], [2.47, 5.456, 16.182], [0.255, 1.737, 21.971], [5.833, 6.988, 23.779], [9.485, 10.47, 20.052], [5.151, 3.151, 17.192], [8.139, 5.103, 16.512], [1.567, 8.632, 17.927], [3.991, 1.395, 18.026], [5.399, 2.811, 12.336], [4.408, 3.736, 20.068], [2.53, 3.854, 15.077], [9.427, 5.42, 18.274], [6.674, 2.018, 14.299], [0.663, 1.756, 14.199], [6.541, 4.723, 18.105], [0.558, 10.436, 14.328], [6.857, 3.413, 15.487], [4.219, 9.006, 18.15], [3.059, 9.015, 16.282], [1.311, 1.778, 18.085], [2.933, 2.042, 13.646], [4.885, 1.718, 14.816], [0.277, 10.407, 12.353], [8.413, 9.376, 16.184], [4.145, 10.503, 20.209], [0.148, 3.902, 14.299]]}, "notes_on_the_results": {"known_limit": "Where our DFT code holds a lanthanide's 4f shell in the core, it uses pslibrary's PAW files with an added f projector. That projector was set by agreement with VASP, so a repeat in VASP isn't wholly independent. "}, "run_times": ["melt and quench of 2 cells with the learned potential PET-MAD, 64 runs (166 atoms): 3,091 to 5,809 s each on 4 vCPUs (AMD EPYC, Intel Xeon).", "r²SCAN relaxation in our DFT code, 128 runs (166 atoms): 147 to 1,119 s each on 16 vCPUs (AMD EPYC, Intel Xeon).", "HSE06 single point in our DFT code, 4 runs (166 atoms): 480 to 665 s each on 16 vCPUs (AMD EPYC)."]}